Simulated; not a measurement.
{"material": "6 layers of WSe₂, stacked as AbA BcB CaC BcB AbA BcB", "series": ["6 layers of WSe₂: the stacking changes"], "method": "Plane-wave PAW DFT in VASP, with static nuclei and a dipole correction, for a free-standing stack. It's relaxed in r²SCAN+rVV10 at 380 eV and 12×12 k-points, and again in each of rev-vdW-DF2, optB86b-vdW and LDA, on that method's own lattice. The lattice is the lone layer's. HSE06-D3(BJ) gives single points on the r²SCAN+rVV10 structures, at 350 eV and 6×6 k-points. Levels are generalised Kohn–Sham ones, on the mesh and the lines of symmetry, or for HSE06 on its mesh and at the main method's edges and valleys. Spin–orbit coupling is left out unless it's named, and starts with spin were tried in r²SCAN+rVV10. Each layer's type of structure is assumed, and it may never have been made in that form. The stacking is chosen, and keeps its threefold symmetry. It needn't be the lowest. The FFT grids are set by hand, so that compared runs share them, and VASP warns wherever one is under its accurate size.", "definitions": "A stacking's letters are its planes' sites from the bottom, with capitals for the anions and a space between layers. Two layers are parallel if the sites run the same way from the first plane of each to its second. The binding energy is against the layers alone on the same lattice, per area of one interface, and a spacing is between the facing planes of atoms. The potential's step is the electrostatic potential in the vacuum above less that below, and so is positive where the dipole points up. An electron's vacuum level is that much higher below than above. The polarisation is the dipole per area, which is ε₀ times the step. The moved electrons are those that cross the middle of a gap as the layers are put together.", "known_errors": ["Against measurements, r²SCAN+rVV10's mean absolute error, as a share of their mean, is 16% for the steps of BN's and four dichalcogenides' parallel stacks of 2 to 6 layers (chiefly Wang et al., arXiv:2108.07659, and Cao et al., arXiv:2407.20303; 14 values, mostly too low; 18% in changes between like cases, with 13 of 16 the right way; mark met); 0.3% for hexagonal layers' lattice constants, against their bulk crystals' (11 values, mostly too high; 2.2% in changes between like cases, with 53 of 53 the right way; mark met); 1.6% for the distances between layers' middles, against their bulk crystals' (13 values, mostly too high; 3.4% in changes between like cases, with 67 of 67 the right way; mark met). The marks are our own, and were set beforehand.", "r²SCAN+rVV10's steps are 10% off measured ones in bilayers and 20% in thicker stacks, for BN and dichalcogenides. It puts MoS₂'s above those of WS₂, MoSe₂ and WSe₂, where the one study of all four puts it lowest.", "The LDA has no long-range dispersion. Its binding energies in an early sample of bilayers differ from r²SCAN+rVV10's by 34% (144 cases, mostly below, and 50% at worst).", "Band edges and gaps weren't checked against measurements. These methods' gaps, HSE06's included, are usually under a free layer's quasiparticle gap."], "layers": [{"layer": "WSe₂", "structure": "trigonal prismatic (H)", "r²SCAN+rVV10": {"own_lattice_constant_A": 3.303, "strain_percent": 0.0, "size_of_its_own_step_V": 0.0}}], "each_layer_against_the_one_below": ["parallel", "parallel", "parallel", "parallel", "parallel"], "lattice_constant_A": {"r²SCAN+rVV10": 3.303, "rev-vdW-DF2": 3.299, "optB86b-vdW": 3.297, "LDA": 3.252}, "binding_energy_meV_per_A2": {"r²SCAN+rVV10": 21.92, "LDA": 12.44}, "spacings_from_the_bottom_A": {"r²SCAN+rVV10": [3.267, 3.266, 3.267, 3.268, 3.271], "rev-vdW-DF2": [3.183, 3.183, 3.184, 3.184, 3.184], "optB86b-vdW": [3.198, 3.197, 3.198, 3.198, 3.199], "LDA": [3.077, 3.086, 3.088, 3.088, 3.079]}, "potential's_step_mV": {"r²SCAN+rVV10": -49.1, "rev-vdW-DF2": -53.5, "optB86b-vdW": -50.6, "LDA": -68.3, "HSE06-D3(BJ)": -46.2}, "methods_agree_on_its_sign": "yes", "polarisation_pC_per_m": {"r²SCAN+rVV10": -0.435, "rev-vdW-DF2": -0.474, "optB86b-vdW": -0.448, "LDA": -0.605, "HSE06-D3(BJ)": -0.409}, "rise_of_the_mean_potential_at_the_atoms_from_each_layer_to_the_next_mV": {"r²SCAN+rVV10": [-41.3, -47.9, 47.9, 48.1, -54.4], "rev-vdW-DF2": [-42.8, -51.6, 51.6, 52.2, -61.0], "rev-vdW-DF2 with spin–orbit coupling": [-42.5, -50.9, 50.9, 51.6, -60.0], "optB86b-vdW": [-40.9, -48.8, 48.8, 49.4, -57.2], "LDA": [-52.4, -63.1, 62.5, 63.9, -76.4], "HSE06": [-38.3, -45.2, 45.2, 45.4, -52.1]}, "electrons_moved_up_across_each_gap_1e12_per_cm2": {"r²SCAN+rVV10": [1.38, 1.47, -1.47, -1.48, 1.54]}, "gap_eV": {"r²SCAN+rVV10": 1.215, "rev-vdW-DF2": 1.025, "rev-vdW-DF2 with spin–orbit coupling": 0.871, "optB86b-vdW": 1.053, "LDA": 0.94, "HSE06": 1.606}, "valence_and_conduction_edges_against_the_vacuum_above_eV": {"r²SCAN+rVV10": [-5.04, -3.825], "rev-vdW-DF2": [-5.062, -4.037], "rev-vdW-DF2 with spin–orbit coupling": [-5.009, -4.137], "optB86b-vdW": [-5.028, -3.975], "LDA": [-5.04, -4.1], "HSE06": [-5.214, -3.608]}, "their_places": {"r²SCAN+rVV10": ["Γ, with 3%, 21%, 40%, 26%, 8% and 1% on the layers from the bottom", "0.56 of the way from Γ to K, with 5%, 12%, 16%, 27%, 30% and 10% on the layers from the bottom"], "rev-vdW-DF2 with spin–orbit coupling": ["Γ, with 3%, 22%, 42%, 26%, 7% and 1% on the layers from the bottom", "0.56 of the way from Γ to K, with 5%, 10%, 14%, 26%, 33% and 11% on the layers from the bottom"], "HSE06": ["Γ, with 3%, 21%, 39%, 27%, 9% and 1% on the layers from the bottom", "0.56 of the way from Γ to K, with 5%, 12%, 17%, 27%, 29% and 9% on the layers from the bottom"]}, "r²SCAN+rVV10_structure": {"cell_A": [[2.8606, -1.6516, 0.0], [2.8606, 1.6516, 0.0], [0.0, 0.0, 51.0]], "fractional_positions": {"Se": "0.0000 0.0000 0.1437; 0.0000 0.0000 0.2091; 0.3333 0.3333 0.2731; 0.3333 0.3333 0.3385; 0.6667 0.6667 0.4026; 0.6667 0.6667 0.4679; 0.3333 0.3333 0.5320; 0.3333 0.3333 0.5974; 0.0000 0.0000 0.6615; 0.0000 0.0000 0.7269; 0.3333 0.3333 0.7910; 0.3333 0.3333 0.8564", "W": "0.3333 0.3333 0.1764; 0.6667 0.6667 0.3058; 0.0000 0.0000 0.4353; 0.6667 0.6667 0.5647; 0.3333 0.3333 0.6942; 0.6667 0.6667 0.8237"}}, "run_times": ["r²SCAN+rVV10 relaxation in VASP, 3 runs (3 atoms): 64 to 159 s each on 8 vCPUs (AMD EPYC).", "r²SCAN+rVV10 relaxation in VASP, 2 runs (18 atoms): 1,402 to 1,809 s each on 16 vCPUs (AMD EPYC).", "r²SCAN+rVV10 single point and bands in VASP (18 atoms): 365 s on 32 vCPUs (Intel Xeon).", "rev-vdW-DF2 relaxation in VASP, 2 runs (3 atoms): 74 to 81 s each on 8 vCPUs (AMD EPYC).", "rev-vdW-DF2 relaxation in VASP (18 atoms): 747 s on 16 vCPUs (AMD EPYC).", "rev-vdW-DF2 single point and bands in VASP (18 atoms): 200 s on 32 vCPUs (AMD EPYC).", "rev-vdW-DF2 single point and bands with spin–orbit coupling in VASP (18 atoms): 1,309 s on 32 vCPUs (AMD EPYC).", "optB86b-vdW relaxation in VASP, 2 runs (3 atoms): 79 to 81 s each on 8 vCPUs (AMD EPYC, Intel Xeon).", "optB86b-vdW relaxation in VASP (18 atoms): 520 s on 16 vCPUs (AMD EPYC).", "optB86b-vdW single point and bands in VASP (18 atoms): 322 s on 32 vCPUs (AMD EPYC).", "LDA relaxation in VASP, 2 runs (3 atoms): 29 to 35 s each on 8 vCPUs (AMD EPYC).", "LDA relaxation in VASP (18 atoms): 662 s on 16 vCPUs (AMD EPYC).", "LDA single point and bands in VASP (18 atoms): 171 s on 32 vCPUs (AMD EPYC).", "r²SCAN+rVV10 single points with spin in VASP (18 atoms): 1,354 s on 16 vCPUs (AMD EPYC).", "r²SCAN+rVV10 single points of the layers, together and alone, in VASP (18 atoms): 945 s on 16 vCPUs (AMD EPYC).", "HSE06-D3(BJ) single point in VASP (18 atoms): 2,195 s on 32 vCPUs (Intel Xeon)."]}